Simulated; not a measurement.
{"fragment": "Rh(acac)3", "formula": "RhC15H21O6", "abbreviations": {"acac": "acetylacetonate, C5H7O2"}, "face": "Rh(111)", "about": "Part of a network of reactions for the thermal atomic layer deposition of Rh on itself. The slab was cut from the crystal at rev-vdW-DF2's lattice (a = 3.811 Å), and is 6.6 Å thick, with its lowest 50% of atoms held. In rev-vdW-DF2's tests of this slab with Cl, CO and an adatom, a finer k-mesh than the energies' moved an energy of adsorption by up to 0.01 eV (0.6%), a wider cell (where the site was the same) by 0.04 eV (2.1%), and more held layers by 0.06 eV (3.0%), where the percentages are of those energies' mean size. The clean slab has no moment in rev-vdW-DF2, but r²SCAN+rVV10 has a magnetic state that is 3 meV an atom lower, which isn't used.", "method": "Plane-wave PAW DFT. rev-vdW-DF2 made the structures and vibrations, from starts that learned potentials proposed, and r²SCAN+rVV10, optB88-vdW and RPBE are single points on those structures. optB88-vdW is close kin to rev-vdW-DF2, so their agreement shows little, and RPBE has no dispersion, so it binds large fragments too weakly. A star marks what is adsorbed. Each fragment is alone in its cell on a clean face, where a film that grows is crowded and rough. Energies are electronic, with no zero-point energy unless they say so. The slab is Rh100, with its lowest 50 atoms held, in a cell of 1.57 nm² by 27.5 Å, with a dipole correction. Its k-mesh is 2×2 shifted for structures and 3×3 for energies, which are extrapolated from a Gaussian smearing of 0.2 eV. Each energy had a search for lower electronic states. rev-vdW-DF2's also tested for a magnet, and the other methods have spin only where it found one. Free molecules and solids were relaxed in rev-vdW-DF2 too, in cells and meshes of their own, and each method has one cutoff for them and the slab. Atoms count as bonded within 1.22 times the sum of their covalent radii plus 0.1 Å, and hollows of different stacking aren't told apart. Wavenumbers are with the slab held still, so by the reduced mass the stretch of a bond to one of its atoms is too low, by up to about half where that atom is much the lighter.", "search": "The learned potential PET-MAD relaxed 64 starts, which were made by bringing the free molecule down onto the face, so a form that lies behind a barrier isn't among them. It then tried 32 changes to the lowest. Another learned potential relaxed 96 more starts. DFT relaxed 4 of the proposed structures. Its metal stayed off the slab. ", "known_errors": ["Against 9 binding energies of H, O and small molecules on Ru, Rh and Ir, derived from measurements, the mean absolute error was 0.33 eV (29% of the mean size) in rev-vdW-DF2, 0.49 (43%) in r²SCAN+rVV10, 0.33 (29%) in optB88-vdW and 0.29 (25%) in RPBE. In rev-vdW-DF2, all of them were too strong. RPBE's error is mostly that of NH₃ and two alkanes, which it binds too weakly or not at all. In rev-vdW-DF2, 7 differences between them of over 0.2 eV (0.61 on average) were 25% off, and 100% had the right sign. So rev-vdW-DF2 missed our pass mark (0.2 eV and 25%, with differences under 50% off and 85% right in sign). Trends between faces are barely tested. No measured case had a halogen, a precursor or a large ligand, or was on Mo or a compound.", "In all 26 whole reactions that were checked against tabulated enthalpies (of metal halides, carbonyls and RuO₄), all four methods put the way from the gaseous precursor to the film too far uphill, by a mean 1.6 to 1.9 eV a molecule (47% to 57% of the mean size). Their spread doesn't show this error, and how it's shared among the steps is unknown.", "A random 75 early fragments were searched again, about three times as hard and from another seed. In rev-vdW-DF2 that found a state over 0.1 eV lower (3% of a mean formation energy) in 6 of them, by at most 0.8 eV. The larger ones among them had had about 50 to 65 starts on PET-MAD, where later ones have 112."], "adsorption_energy_eV": {"reaction": "Rh(acac)3(g) → Rh(acac)3*", "rev-vdW-DF2": -2.44, "r²SCAN+rVV10": -3.27, "optB88-vdW": -2.52, "RPBE": 1.55, "range": "4.82 eV, 197% of their mean size (0.83 eV without RPBE)", "signs": "differ, but only by RPBE's"}, "formation_energy_eV": {"reaction": "Rh(solid) + 15 CH4(g) + 6 H2O(g) → Rh(acac)3* + 25.5 H2(g)", "rev-vdW-DF2": 14.28, "r²SCAN+rVV10": 15.36, "optB88-vdW": 13.61, "RPBE": 21.21, "range": "7.60 eV, 47% of their mean size (1.75 eV without RPBE)", "signs": "agree"}, "desorption": {"about": "Whole, by detailed balance with an ideal gas, assuming that every collision sticks with no barrier, on 15 sites a nm². It may react sooner. The adsorbate's atoms vibrate harmonically on a rigid slab, with imaginary modes and those under 50 cm⁻¹ raised to that, which understates the entropy of what is loosely bound.", "°C": [200, 300, 400], "rev-vdW-DF2_zero_point_change_on_adsorbing_eV": -0.1, "free_energy_of_adsorption_at_10_Pa_eV": {"rev-vdW-DF2": [-0.72, -0.33, 0.05], "r²SCAN+rVV10": [-1.55, -1.17, -0.79], "optB88-vdW": [-0.79, -0.41, -0.03]}, "log10_rate_constant_per_s": {"rev-vdW-DF2": [-4.0, 0.6, 3.9], "r²SCAN+rVV10": [-12.9, -6.7, -2.4], "optB88-vdW": [-4.8, 0.0, 3.3], "range": [8.9, 7.3, 6.3]}, "unbound_at_this_structure_or_too_weakly_bound_for_a_rate_in": ["RPBE"]}, "in_rev-vdW-DF2": {"bonded": "C to 1 Rh (×5); O to 1 Rh (×3)", "bonds_to_the_slab_Å": {"C8–Rh(s)": [2.19], "C10–Rh(s)": [2.16], "O15–Rh(s)": [2.03], "C34–Rh(s)": [2.15], "O35–Rh(s)": [2.08], "C36–Rh(s)": [2.17], "C38–Rh(s)": [2.19], "O43–Rh(s)": [2.19]}, "own_bonds_Å": {"C2–C6": 1.5, "Rh1–O7": 2.03, "C6–O7": 1.27, "C6–C8": 1.45, "C8–C10": 1.49, "C10–C11": 1.52, "Rh1–O15": 2.08, "C10–O15": 1.41, "C16–C20": 1.51, "Rh1–O21": 2.01, "C20–O21": 1.28, "C20–C22": 1.4, "C22–C24": 1.41, "C24–C25": 1.51, "Rh1–O29": 2.01, "C24–O29": 1.28, "C30–C34": 1.52, "Rh1–O35": 2.05, "C34–O35": 1.41, "C34–C36": 1.47, "C36–C38": 1.45, "C38–C39": 1.51, "Rh1–O43": 2.08, "C38–O43": 1.38}, "bader_charge_e": -0.72, "bader_charges_e": {"Rh1": 1.36, "C2": 0.01, "C6": 0.78, "O7": -1.05, "C8": -0.12, "C10": 0.42, "C11": 0.03, "O15": -0.95, "C16": 0.02, "C20": 0.72, "O21": -1.05, "C22": -0.05, "C24": 0.76, "C25": 0.02, "O29": -1.04, "C30": 0.02, "C34": 0.43, "O35": -0.96, "C36": -0.07, "C38": 0.48, "C39": 0.02, "O43": -0.98}, "work_function_eV": {"clean": 5.42, "with_it": 3.92}, "d_band_centre_of_the_bonded_atoms_when_clean_eV": -1.77, "largest_move_of_a_slab_atom_Å": 0.17, "wavenumbers_cm-1": "25 51 57 60 74 79 89 97 104 106 110 116 159 167 172 178 184 190 208 214 225 232 233 242 246 253 257 263 266 293 309 319 331 372 381 390 425 428 432 451 464 473 503 533 542 553 584 593 621 628 651 657 673 680 766 794 797 811 814 863 902 924 928 938 939 983 986 988 996 1000 1003 1006 1012 1018 1019 1040 1052 1132 1151 1166 1184 1189 1226 1255 1315 1331 1333 1338 1342 1347 1348 1379 1384 1399 1403 1407 1408 1410 1413 1416 1419 1421 1421 1426 1453 1458 1507 1540 2795 2846 2896 2920 2922 2935 2951 2956 2981 2986 3003 3007 3007 3011 3011 3018 3020 3029 3051 3052 3113", "poses_and_their_eV_above_it_on_the_structures_mesh": [["C to 1 Rh (×5); O to 1 Rh (×3)", 0.0], ["C to 1 Rh (×5); O to 1 Rh (×3)", 0.15], ["C to 1 Rh (×4); O to 1 Rh (×2)", 0.37]], "structure_Å": "Rh1 0.00 0.00 3.13; C2 -3.93 1.39 3.53; H3 -4.55 2.06 2.90; H4 -4.07 1.65 4.59; H5 -4.28 0.36 3.39; C6 -2.47 1.48 3.18; O7 -1.69 0.80 3.92; C8 -2.04 2.37 2.12; H9 -2.74 3.24 2.11; C10 -0.62 2.80 2.06; C11 -0.15 3.82 3.08; H12 0.89 4.12 2.88; H13 -0.79 4.71 3.07; H14 -0.18 3.35 4.09; O15 0.28 1.72 1.98; C16 0.27 -2.79 6.36; H17 0.95 -2.87 7.21; H18 0.33 -3.69 5.74; H19 -0.77 -2.72 6.73; C20 0.57 -1.58 5.51; O21 -0.18 -1.49 4.47; C22 1.58 -0.69 5.89; H23 2.14 -0.95 6.79; C24 1.93 0.51 5.25; C25 3.06 1.35 5.78; H26 3.84 1.44 5.01; H27 2.70 2.37 5.99; H28 3.50 0.93 6.70; O29 1.38 0.99 4.20; C30 -2.54 -2.84 3.04; H31 -2.66 -3.93 3.04; H32 -2.29 -2.49 4.05; H33 -3.50 -2.39 2.73; C34 -1.44 -2.41 2.08; O35 -1.35 -1.02 1.96; C36 -0.15 -3.10 2.17; H37 -0.20 -4.11 2.59; C38 1.18 -2.52 2.19; C39 2.29 -3.28 2.86; H40 2.13 -4.37 2.81; H41 3.27 -3.04 2.40; H42 2.36 -2.97 3.92; O43 1.44 -1.16 2.18; Rh(s) -2.18 1.55 0.10; Rh(s) -0.69 3.82 0.15; Rh(s) 0.64 1.54 -0.01; Rh(s) -2.05 -3.10 0.13; Rh(s) -0.79 -0.76 -0.03; Rh(s) 0.66 -3.16 0.17; Rh(s) 1.97 -0.80 0.09"}, "run_times": ["a search for a fragment's poses with the learned potential PET-MAD (143 atoms): 920 s on 16 vCPUs (AMD EPYC).", "relaxations with a learned potential, and not DFT (143 atoms): 40 s on one shared H100.", "rev-vdW-DF2 relaxation of a slab, 5 runs (100 to 143 atoms): 59 to 943 s each on 16 vCPUs (AMD EPYC).", "rev-vdW-DF2 single point on a slab, with a search for lower electronic states, 3 runs (100 to 143 atoms): 39 to 1,130 s each on 16 vCPUs (AMD EPYC).", "r²SCAN+rVV10 single point on a slab, with a search for lower electronic states, 2 runs (100 to 143 atoms): 298 to 402 s each on 16 vCPUs (AMD EPYC).", "optB88-vdW single point on a slab, with a search for lower electronic states, 2 runs (100 to 143 atoms): 86 to 143 s each on 16 vCPUs (AMD EPYC).", "RPBE single point on a slab, with a search for lower electronic states, 2 runs (100 to 143 atoms): 68 to 111 s each on 16 vCPUs (AMD EPYC).", "rev-vdW-DF2 force constants of an adsorbate by finite differences in the DFT code, 8 runs (143 atoms): 1,042 to 1,441 s each on 16 vCPUs (AMD EPYC)."]}